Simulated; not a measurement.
{"formula": "MnTi4N5", "space_group": "I4/m", "property": "band gap", "method": {"name": "HSE06, without phonons or spin–orbit coupling", "program": "dft", "known_error": "In our tests HSE06 left no gap in two magnets that are measured to have one of about 1 eV or more."}, "notes": ["The calculation keeps the crystal's symmetry, so it could miss a gap that needs orbitals or charges to order, or atoms to pair.", "The remaining notes are on the crystal's structure and ground state.", "r²SCAN can give a metal moments that are too large, or that the real one lacks, and can choose the wrong order."], "values": {"band_gap_eV": 0.0}, "structure": {"cell": {"a": 6.726, "c": 4.213}, "sites": [["Mn", "2a", 0, 0, 0], ["Ti", "8h", 0.1995, 0.3937, 0], ["N", "2b", 0, 0, 0.5], ["N", "8h", 0.1001, 0.6947, 0]], "relaxed_in": "r²SCAN", "starting_structure": "a calculated one from the Alexandria database"}, "ground_state": {"method": "r²SCAN", "program": "dft", "energy_above_hull_meV_per_atom": 21, "band_gap_eV": 0.0, "magnetic_order": "antiferromagnetic"}, "run_times": {"this_property": ["HSE06 single point with band energies, 2 runs (20 atoms, 98 k-points, bands at 9 k-points, spin-polarised): 74 to 85 s each on 16 vCPUs (AMD EPYC).", "PBEsol+U single point, 2 runs (20 atoms, 24 k-points, spin-polarised): 8 to 13 s each on 4 vCPUs (AMD EPYC).", "PBEsol+U search for the lowest filling of the orbitals (20 atoms, 24 k-points, spin-polarised, light settings): 27 s on 4 vCPUs (AMD EPYC).", "Together these used 46 vCPU-minutes."]}}